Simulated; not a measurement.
{"formula": "GeV4Se4S4", "space_group": "F-43m", "property": "band gap and magnetic moments under pressure", "method": {"name": "r²SCAN, from cells of slightly less and more volume with the shape and atoms relaxed, at 0 K", "program": "dft", "known_error": "In our tests of r²SCAN on nine mostly stiff crystals without moments, the gap's dE/d ln V was on average 1.0 eV from the measured one and its dE/dP 7 meV per GPa, though a soft crystal's error per GPa can be many times that, and those tests say nothing of a magnet's slopes."}, "notes": ["The remaining notes are on the crystal's structure and ground state.", "r²SCAN can choose the wrong magnetic order, or give one to a crystal that really has none."], "caution": "Some of these results are doubtful; see the notes after them.", "structure": {"cell": {"a": 10.149}, "sites": [["Ge", "4a", 0, 0, 0], ["V", "16e", 0.3968, 0.3968, 0.3968], ["Se", "16e", 0.1358, 0.1358, 0.1358], ["S", "16e", 0.6225, 0.6225, 0.6225]], "relaxed_in": "r²SCAN", "starting_structure": "a calculated one from the Open Quantum Materials Database"}, "values": {"gap_slope_with_pressure_meV_per_GPa": -23.3, "gap_slope_with_log_volume_eV": 1.23, "least_direct_gap_slope_with_log_volume_eV": -0.96, "log_moment_slope_with_log_volume": 1.38, "hydrostatic_bulk_modulus_GPa": 52.7}, "ground_state": {"method": "r²SCAN", "program": "dft", "energy_above_hull_meV_per_atom": 9, "band_gap_eV": 0.29, "magnetic_order": "antiferromagnetic", "kind_of_order_is_decided_in_this_method": false}, "notes_on_the_results": {"notes": ["With 1% less and more volume (steps of 0.01 in ln V), and the shape and atoms relaxed, in the same magnetic order, the pressure changes by +0.54 and −0.51 GPa, which is a bulk modulus of 52.7 GPa.", "The r²SCAN gap changes by −12 meV when squeezed and by +12 meV when stretched, so dE/d ln V is 1.23 eV and dE/dP is −23.3 meV per GPa.", "The least direct gap changes by +9 meV when squeezed and by −10 meV when stretched, so its dE/d ln V is −0.96 eV and its dE/dP is 18.3 meV per GPa.", "The integral of the spin density's size, which is 0.58 μB per atom, changes by −1.44% when squeezed and by +1.31% when stretched, so d ln m/d ln V is 1.38.", "A slope of under 1 eV in the volume is within the method's error, so even its sign is unsure.", "The remaining notes are on the crystal's structure and ground state.", "The magnetic order is undecided, since the states that were compared may fill their orbitals differently.", "In its magnetic order, a distortion strains the crystal by up to 1.0% and shifts atoms by up to 0.02 Å, which is averaged out in the structure that is given.", "Calculated moments can open a gap as narrow as this crystal's in one that is really a metal, as r²SCAN's do in TaSe₂, though a real gap may also be wider."]}, "run_times": {"this_property": ["r²SCAN relaxation in a fixed cell, 5 runs (26 atoms, 72 k-points, spin-polarised): from 25 s (1 step) to 70 s (6 steps) on 16 vCPUs (AMD EPYC), summing to 3.7 min.", "r²SCAN single point with band energies, 3 runs (26 atoms, 72 k-points, bands at 48 k-points, spin-polarised): 56 to 70 s each on 16 vCPUs (AMD EPYC), summing to 3.3 min.", "Together these used 1.9 vCPU-hours."]}}